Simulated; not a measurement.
{"formula": "CrAsS3", "space_group": "Pnma", "property": "orbital make-up of the electronic states", "method": {"name": "r²SCAN+rVV10, with Löwdin's projections of the states", "program": "our DFT code", "known_error": "In our tests on 61 crystals, our DFT code and VASP agreed within 0.05 eV on a centre and 1 point on a share nine times in ten, but another choice of orbitals often changes a share by 10 to 60% of itself, and typically moves a centre by 0.1 eV, or by 0.3 for an early metal's d and 0.7 for a metal's p."}, "notes": ["Our DFT code projects the states on free atoms' orbitals, made orthogonal by Löwdin's method, and our own script averages over energy, so counts and shares are approximate.", "A shell's centre is the mean energy of the middle 80% of its filled states, over all its element's atoms, and its marks are the means around their 10% and 90% points. Its count includes its share of the bonds, so a formally empty shell has one too.", "Energies are from the valence-band top, and states are counted down to −17 eV. A shell may have gaps between its marks, so its centre is a mean and needn't be a level. Weight in a distant band can pull a mark far out, and the centre too.", "The shares of the highest filled and the lowest empty state are means over any states that are degenerate with them. Those within 0.3 eV can differ, since a flatter band nearby can outweigh that state.", "The rest of the states lies in shells that aren't named, such as most elements' outer s, or in no orbital, as between the atoms. Most metals' empty p shells aren't projected on, so their neighbours' counts and shares take in part of that weight.", "The remaining notes are on the crystal's structure and ground state.", "Without a U, the gap in r²SCAN+rVV10 of a compound with moments on an open d shell can be several times too narrow.", "r²SCAN+rVV10 can choose the wrong magnetic order, or give one to a crystal that really has none."], "caution": "The crystal's structure or ground state is in some doubt; see the notes after the results.", "structure": {"cell": {"a": 8.727, "b": 3.484, "c": 12.791}, "sites": [["Cr", "4c", 0.1461, 0.25, 0.0436], ["As", "4c", 0.05, 0.25, 0.6484], ["S", "4c", 0.006, 0.25, 0.887], ["S", "4c", 0.1729, 0.25, 0.4882], ["S", "4c", 0.2898, 0.25, 0.2061]], "relaxed_in": "r²SCAN+rVV10", "starting_structure": "a calculated one from the Alexandria database"}, "values": {"filled_shells": {"Cr 3d": {"electrons_per_atom": 4.7, "centre_eV": -2.06, "lower_mark_eV": -5.4, "upper_mark_eV": -0.5}, "As 4s": {"electrons_per_atom": 1.8, "centre_eV": -10.64, "lower_mark_eV": -15.6, "upper_mark_eV": -2.9}, "As 4p": {"electrons_per_atom": 2.6, "centre_eV": null, "lower_mark_eV": null, "upper_mark_eV": -1.8}, "S 3p": {"electrons_per_atom": 4.5, "centre_eV": -3.17, "lower_mark_eV": -6.0, "upper_mark_eV": -0.9}}, "shares_within_0.3_eV_of_the_valence_band_top_percent": {"S 3p": 58, "Cr 3d": 34, "As 4p": 3, "As 4s": 2, "the rest": 3}, "shares_within_0.3_eV_of_the_conduction_band_bottom_percent": {"As 4p": 42, "S 3p": 26, "Cr 3d": 7, "As 4s": 5, "the rest": 19}, "shares_of_the_highest_filled_state_percent": {"S 3p": 64, "Cr 3d": 28, "As 4p": 3, "As 4s": 2, "the rest": 3}, "shares_of_the_lowest_empty_state_percent": {"As 4p": 40, "S 3p": 33, "As 4s": 8, "Cr 3d": 3, "the rest": 16}}, "ground_state": {"method": "r²SCAN+rVV10", "program": "our DFT code", "energy_above_hull_meV_per_atom": 2, "magnetic_order": "antiferromagnetic", "kind_of_order_is_decided_in_this_method": false}, "notes_on_the_results": {"notes": ["Part of As 4p lies far down, among the s bands, which pull its lower mark down to −12.8 eV, and can pull its centre too, which comes out at −5.10 eV, so neither is given as a value.", "The remaining notes are on the crystal's structure and ground state.", "Against the structure on which the magnetic orders were first compared, the lowest one's relaxation strains the crystal by up to 2.1% and shifts atoms by up to 0.07 Å."]}, "run_times": {"this_property": ["Our DFT code, r²SCAN+rVV10 single point with density of states (20 atoms, 63 k-points, 560-point k-mesh for the density of states, spin-polarised): 2.5 min on 16 vCPUs (AMD EPYC)."]}}